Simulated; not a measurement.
{"formula": "LaMg2", "space_group": "P6/mmm", "property": "relaxed structure and formation energy", "method": {"name": "r²SCAN", "program": "dft", "known_error": "On alloys and other crystals with few anions or none in our tests, it missed measured formation enthalpies by 0.05 eV per atom and volumes by 1.5% on average. Its competing phases and elements may have used any of our builds. Put on one zero, their energies agreed within 0.13 meV per atom in nine of ten, but about one magnetic run in fifty ended in another state."}, "notes": ["A learned potential took the relaxation's first steps, and DFT finished it. No distortion of lower symmetry was looked for, except any that an order of spins or orbitals brings, so the crystal may be unstable against one.", "The hull is built from a list of measured and predicted phases of these elements, in the same method. Most of those were relaxed by a learned potential and then loosely by DFT, which in a few left the potential's cell as it was.", "The states at the Fermi level are averaged over about 0.1 eV.", "The formation energy is relative to double hcp La and hcp Mg."], "values": {"formation_energy_eV_per_atom": -0.118, "energy_above_hull_meV_per_atom": 32, "cohesive_energy_eV_per_atom": 2.57, "band_gap_eV": 0.0, "states_at_fermi_level_per_eV_per_atom": 0.8, "unenhanced_sommerfeld_coefficient_mJ_per_K2_per_mol_of_atoms": 1.89, "density_g_per_cm3": 3.65, "volume_Å3_per_atom": 28.45, "magnetic_order": "none", "dimensions_of_bonding": 3, "is_polar": false, "nearest_neighbours_Å": {"Mg–Mg": 3.11, "La–La": 3.39}, "neighbours": {"La": "2 La at 3.39 Å and 12 Mg at 3.54 Å", "Mg": "5 Mg (3 at 3.11 and 2 at 3.39 Å) and 6 La at 3.54 Å"}, "lowest_mixture_of_other_formulas": [{"formula": "LaMg3", "space_group": "Fm-3m", "share_of_atoms": 0.667, "formation_energy_eV_per_atom": -0.152, "structure_is_from": "the Materials Project"}, {"formula": "LaMg", "space_group": "Pm-3m", "share_of_atoms": 0.333, "formation_energy_eV_per_atom": -0.125, "structure_is_from": "the Materials Project"}], "energy_above_that_mixture_meV_per_atom": 25}, "measured": ["Measured on LaMg2 (Fd-3m): Sommerfeld coefficient 4.23 mJ/(K²·mol of atoms).", "Measured on LaMg2 (C15, Fd-3m): band gap 0 eV (a metal, no gap).", "Measured on LaMg2 (Fd-3m): density 3.677 g/cm³.", "Measured on LaMg2 (Fd-3m): volume 28.27 Å³/atom (diffraction).", "Measured on LaMg2 (Fd-3m): volume 28.14 Å³/atom (diffraction)."], "structure": {"cell": {"a": 5.388, "c": 3.395}, "sites": [["La", "1a", 0, 0, 0], ["Mg", "2d", "1/3", "2/3", 0.5]], "relaxed_in": "r²SCAN", "before_relaxation": {"source": "a calculated one from the Alexandria database", "space_group": "P6/mmm", "cell": {"a": 5.358, "c": 3.442}, "sites": [["La", "1a", 0, 0, 0], ["Mg", "2d", "1/3", "2/3", 0.5]]}}, "notes_on_the_results": {"notes": ["The crystal lies 32 meV per atom above another structure of this formula, a measured one (COD 2206344) in space group Fd-3m. That structure has a formation energy of −0.150 eV per atom and 28.3 Å³ per atom, and is listed with 6 atoms in its primitive cell. On its own mesh of k-points, that structure's gap is zero in r²SCAN.", "No lower state came from starting with parallel or opposed spins."]}, "run_times": {"relaxation_and_ground_state": ["The learned potential PET-MAD, first guess at the structure, which DFT may not use (3 atoms): 15 s on 4 vCPUs (AMD EPYC).", "r²SCAN single point, 11 runs: from 5 s (3 atoms, 539 k-points, light settings) to 17 s (6 atoms, 264 k-points, spin-polarised, light settings) on 4 vCPUs (Intel Xeon), summing to 1.7 min.", "r²SCAN relaxation (3 atoms, 539 k-points, 5 steps): 13 s on 4 vCPUs (Intel Xeon).", "r²SCAN relaxation (3 atoms, 2,940 k-points, 5 steps): 11 s on 16 vCPUs (Intel Xeon).", "r²SCAN single point with band energies (3 atoms, 768 k-points, bands at 204 k-points): 9 s on 4 vCPUs (Intel Xeon).", "Together these used 12 vCPU-minutes."]}}